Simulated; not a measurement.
{"formula": "V14CrIr", "space_group": "Cmmm", "property": "Mössbauer parameters", "of": {"nucleus": "193Ir"}, "method": {"name": "r²SCAN", "program": "dft", "known_error": "These runs use the DFT code's usual PAW data, as the ground state did."}, "notes": ["The hyperfine field rests on the calculated magnetic order, leaves out its orbital and dipolar parts, which can be as large, and isn't given as a value. It has hardly been tested at this nucleus, and may be several times off.", "Spin–orbit coupling is left out, which can move the gradients at and beside Ir. In our tests it moved some heavy elements' by next to nothing, and Bi's in Bi₂Se₃ by over half.", "The gradients are those of the magnetic state, whose order, uneven filling of the orbitals or slight distortion can give a site a gradient or an asymmetry that the structure's symmetry forbids.", "Where the asymmetry is near 1, the signs and Vzz's axis say little.", "The remaining notes are on the crystal's structure and ground state.", "r²SCAN can give a metal moments that are too large, or that the real one lacks, and can choose the wrong order."], "values": {"sites": {"Ir": {"isomer_shift_mm_per_s": 2.29, "quadrupole_splitting_mm_per_s": 0.54, "Vzz_1e21_V_per_m2": 3.13, "asymmetry": 0.89, "Vzz_axis": "along a", "contact_hyperfine_field_T": null}}}, "structure": {"cell": {"a": 5.934, "b": 8.425, "c": 8.423}, "sites": [["V", "2a", 0, 0, 0], ["V", "2b", 0.5, 0, 0], ["V", "4e", 0.25, 0.25, 0], ["V", "4f", 0.25, 0.25, 0.5], ["V", "8n", 0, 0.2507, 0.2478], ["V", "8o", 0.2551, 0, 0.2511], ["Cr", "2c", 0.5, 0, 0.5], ["Ir", "2d", 0, 0, 0.5]], "relaxed_in": "r²SCAN", "starting_structure": "a guess, made by putting other elements into another crystal's structure, and relaxing or resizing it with learned potentials"}, "ground_state": {"method": "r²SCAN", "program": "dft", "energy_above_hull_meV_per_atom": null, "magnetic_order": "ferrimagnetic"}, "notes_on_the_results": {"notes": ["The parameters are for atoms at rest. Velocities are for the γ ray of 73 keV. The splitting has the sign of eQVzz, for the ground level's tabulated quadrupole moment Q of +751 mb (Stone, IAEA, INDC(NDS)-0833, 2021).", "At Ir, a coarser mesh of k-points changes the quadrupole splitting by 0.03 mm/s.", "At Ir the calculation gives a contact hyperfine field of size 7.3 T.", "By Löwdin's projections in the DFT code, Ir's d orbitals hold 7.88 electrons, and dxy + dx²−y² − (dxz + dyz)/2 − dz² is +0.03, with z along the axis of Vzz. These counts move charge from anions to cations, so they compare only between sites with like neighbours, and to about 0.03 electron. A positive imbalance makes Vzz more positive, but uneven p orbitals, which aren't counted, often outweigh it.", "The isomer shift is against Ir metal, from the density at the nucleus by a straight line that is fitted to the measured shifts of 7 sites. So few sites make the known error itself unsure, and five of them are complex ions, which we calculated in salts of our own choice.", "The remaining notes are on the crystal's structure and ground state.", "We don't give the energy above the hull, which is in doubt."]}, "run_times": {"this_property": ["r²SCAN single point with electric field gradients (16 atoms, 960 k-points, spin-polarised): 7.1 min on 16 vCPUs (Intel Xeon).", "r²SCAN single point with electric field gradients on a coarser k-mesh as a check (16 atoms, 420 k-points, spin-polarised): 2.2 min on 16 vCPUs (Intel Xeon).", "r²SCAN single point (16 atoms, 968 k-points, spin-polarised): 3.9 min on 16 vCPUs (AMD EPYC).", "Together these used 3.5 vCPU-hours."]}}